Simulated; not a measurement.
{"formula": "Li3AlSb2", "space_group": "Ibam", "property": "electric field gradients and quadrupole couplings", "method": {"name": "r²SCAN", "program": "dft", "known_error": "In our tests on 74 crystals, 83 quadrupole couplings of various elements lay typically 10% from the measured ones, and within 25% four times in five, though small ones can be far off."}, "notes": ["The gradients are for atoms at rest. Vzz is the tensor's principal value of largest size. A coupling is the size of eQVzz/h, for the isotope's tabulated quadrupole moment Q (Stone, IAEA, INDC(NDS)-0833, 2021). A site's number counts its element's sites in the structure's order.", "Spin–orbit coupling is left out, which can move the gradients at and beside Sb. In our tests it moved some heavy elements' by next to nothing, and Bi's in Bi₂Se₃ by over half.", "The remaining notes are on the crystal's structure and ground state.", "With spin–orbit coupling a gap in r²SCAN is usually too narrow, so it needn't be nearer the real one than the gap without."], "caution": "Some of these results are doubtful; see the notes after them.", "values": {"sites": {"Li1": {"Vzz_1e21_V_per_m2": 0.017, "asymmetry": 0.86, "isotope": "7Li", "quadrupole_coupling_size_MHz": 0.017, "highest_NQR_line_MHz": 0.009}, "Li2": {"Vzz_1e21_V_per_m2": 0.083, "asymmetry": 0.62, "isotope": "7Li", "quadrupole_coupling_size_MHz": 0.081, "highest_NQR_line_MHz": 0.043}, "Al": {"Vzz_1e21_V_per_m2": 0.64, "asymmetry": 0.11, "isotope": "27Al", "quadrupole_coupling_size_MHz": 2.26, "highest_NQR_line_MHz": 0.677}, "Sb": {"Vzz_1e21_V_per_m2": -14.0, "asymmetry": 0.19, "Vzz_axis": "at 87° to its shortest bond (to Al)", "isotope": "121Sb", "quadrupole_coupling_size_MHz": 184, "highest_NQR_line_MHz": 54.7}}}, "structure": {"cell": {"a": 5.871, "b": 13.9, "c": 6.467}, "sites": [["Li", "4a", 0, 0, 0.25], ["Li", "8j", 0.2392, 0.1755, 0], ["Al", "4b", 0.5, 0, 0.25], ["Sb", "8j", 0.2355, 0.3794, 0]], "relaxed_in": "r²SCAN", "starting_structure": "a calculated one, made by putting other elements into a structure from the Materials Project or the Crystallography Open Database and relaxing it with the learned potential PET-OMat"}, "ground_state": {"method": "r²SCAN", "program": "dft", "energy_above_hull_meV_per_atom": 36, "magnetic_order": "none"}, "notes_on_the_results": {"notes": ["By Löwdin's projections, Sb's p orbital along the axis of Vzz holds 1.61 electrons, and the two across it 1.32 each on average. These counts move charge from anions to cations, so they compare only between sites with like neighbours, and to about 0.03 electron. In our tests such counts followed large changes of a gradient, but not always those of about 10%.", "Where the asymmetry is near 1, Vzz's sign and axis say little.", "The remaining notes are on the crystal's structure and ground state.", "The crystal lies 36 meV per atom above another structure of this formula, one from our own calculations in space group I-42d.", "In r²SCAN, a gap as narrow as this crystal's is often half the real one, or less."]}, "run_times": {"this_property": ["r²SCAN single point with electric field gradients (12 atoms, 147 k-points): 13 s on 4 vCPUs (Intel Xeon).", "r²SCAN single point (12 atoms, 147 k-points): 14 s on 4 vCPUs (Intel Xeon).", "Together these used 1.8 vCPU-minutes."]}}